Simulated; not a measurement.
{"formula": "PtSnF6", "space_group": "C2/m", "property": "band gap under pressure", "method": {"name": "r²SCAN+rVV10, from cells of slightly less and more volume with the shape and atoms relaxed, at 0 K", "program": "dft", "known_error": "In our tests of r²SCAN on nine mostly stiff crystals without moments, the gap's dE/d ln V was on average 1.0 eV from the measured one and its dE/dP 7 meV per GPa, though a soft crystal's error per GPa can be many times that."}, "notes": ["Its molecules, chains or layers are only weakly bound to one another, so the modulus, and any slope per GPa, is rough.", "The slopes leave out spin–orbit coupling, which can change them.", "The remaining notes are on the crystal's structure and ground state.", "In our tests on compounds of Rh, Ir, Pd, Pt or Au with oxygen or a halogen, the gap in r²SCAN+rVV10 was typically 30 to 50% narrower than HSE06's, which may itself be too wide.", "With spin–orbit coupling a gap in r²SCAN+rVV10 is usually too narrow, so it needn't be nearer the real one than the gap without."], "caution": "Some of these results are doubtful; see the notes after them.", "values": {"gap_slope_with_pressure_meV_per_GPa": -10.0, "gap_slope_with_log_volume_eV": 0.33, "least_direct_gap_slope_with_log_volume_eV": -0.1, "hydrostatic_bulk_modulus_GPa": 33.0}, "structure": {"cell": {"a": 8.936, "b": 5.595, "c": 4.811, "beta": 109.67}, "sites": [["Pt", "2a", 0, 0, 0], ["Sn", "2d", 0, 0.5, 0.5], ["F", "4i", 0.3107, 0, 0.595], ["F", "8j", 0.0948, 0.2462, 0.8111]], "relaxed_in": "r²SCAN+rVV10", "starting_structure": "a calculated one from the Alexandria database"}, "ground_state": {"method": "r²SCAN+rVV10", "program": "dft", "energy_above_hull_meV_per_atom": 91, "band_gap_eV": 1.97, "band_gap_with_spin_orbit_eV": 1.76, "magnetic_order": "none"}, "notes_on_the_results": {"notes": ["With 2% less and more volume (steps of 0.02 in ln V), and the shape and atoms relaxed, the pressure changes by +0.74 and −0.59 GPa, which is a bulk modulus of 33.0 GPa. Each 1% of volume changes a by 0.77%, b by 0.08% and c by 0.10%, and the angles too.", "The r²SCAN+rVV10 gap changes by −7 meV when squeezed and by +6 meV when stretched, so dE/d ln V is 0.33 eV and dE/dP is −10.0 meV per GPa.", "The least direct gap changes by +2 meV when squeezed and by −2 meV when stretched, so its dE/d ln V is −0.10 eV and its dE/dP is 3.2 meV per GPa.", "A slope of under 1 eV in the volume is within the method's error, so even its sign is unsure.", "The remaining notes are on the crystal's structure and ground state.", "The crystal's relaxation moved far from the starting structure.", "The crystal's relaxation began in space group P-1 with 8 atoms in the primitive cell, and ended within 0.03 Å of the higher symmetry of space group C2/m."]}, "run_times": {"this_property": ["r²SCAN+rVV10 relaxation in a fixed cell, 11 runs (8 atoms, 378 k-points): from 8 s (2 steps) to 36 s (6 steps) on 16 vCPUs, summing to 3.0 min.", "r²SCAN+rVV10 single point with band energies, 3 runs (8 atoms, 80 k-points, bands at 128 k-points): 4 to 7 s each on 16 vCPUs (AMD EPYC), summing to 17 s.", "Together these used 52 vCPU-minutes."]}}